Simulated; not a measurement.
{"formula": "Mn2CrTi3(PO4)6", "space_group": "R3", "property": "electric field gradients and quadrupole couplings", "method": {"name": "r²SCAN+U (U = 1.7 eV on Mn, 1 eV on Cr and 1.4 eV on Ti)", "program": "dft", "known_error": "In our tests on 74 crystals, none a known magnet or with a U, 83 quadrupole couplings lay typically 10% from the measured ones, but small ones can be far off, and in four salts with nearly degenerate d orbitals Fe's Mössbauer splittings were mostly 1.6 to 3 times too large."}, "notes": ["The gradients are for atoms at rest. Vzz is the tensor's principal value of largest size. A coupling is the size of eQVzz/h, for the isotope's tabulated quadrupole moment Q (Stone, IAEA, INDC(NDS)-0833, 2021). A site's number counts its element's sites in the structure's order.", "The gradients are those of the magnetic state, whose order, uneven filling of the orbitals or slight distortion can give a site a gradient or an asymmetry that the structure's symmetry forbids. Where it makes a site's atoms differ, the largest is given. An NQR line leaves out the hyperfine field of that order, which would split it.", "The remaining notes are on the crystal's structure and ground state.", "In our tests on oxides, the gap in r²SCAN with a U missed measured ones by 0.5 eV on average, and was about as often too wide as too narrow.", "r²SCAN+U can choose the wrong magnetic order, or give one to a crystal that really has none."], "caution": "The crystal's structure or ground state is in some doubt; see the notes after the results.", "structure": {"cell": {"a": 8.583, "c": 20.903}, "sites": [["Mn", "3a", 0, 0, -0.0009], ["Mn", "3a", 0, 0, 0.4969], ["Cr", "3a", 0, 0, 0.6393], ["Ti", "3a", 0, 0, 0.1456], ["Ti", "3a", 0, 0, 0.3566], ["Ti", "3a", 0, 0, 0.8525], ["P", "9b", 0.0051, 0.2923, 0.7469], ["P", "9b", 0.0009, 0.7047, 0.2502], ["O", "9b", -0.0055, 0.8086, 0.1908], ["O", "9b", 0.0116, 0.2002, 0.6865], ["O", "9b", 0.0116, 0.832, 0.9185], ["O", "9b", 0.0271, 0.1949, 0.4218], ["O", "9b", 0.1335, 0.6698, 0.9776], ["O", "9b", 0.1402, 0.4878, 0.4737], ["O", "9b", 0.1697, 0.4855, 0.7454], ["O", "9b", 0.1712, 0.6905, 0.242]], "relaxed_in": "r²SCAN+U (U = 1.7 eV on Mn, 1 eV on Cr and 1.4 eV on Ti)", "starting_structure": "a calculated one from the Materials Project"}, "values": {"sites": {"Mn1": {"Vzz_1e21_V_per_m2": -4.16, "asymmetry": 0.0, "Vzz_axis": "along c", "isotope": "55Mn", "quadrupole_coupling_size_MHz": 33.2, "highest_NQR_line_MHz": 9.96}, "Mn2": {"Vzz_1e21_V_per_m2": -3.28, "asymmetry": 0.0, "Vzz_axis": "along c", "isotope": "55Mn", "quadrupole_coupling_size_MHz": 26.2, "highest_NQR_line_MHz": 7.85}, "Cr": {"Vzz_1e21_V_per_m2": 0.55, "asymmetry": 0.0, "isotope": "53Cr", "quadrupole_coupling_size_MHz": 2.0, "highest_NQR_line_MHz": 0.998}, "Ti1": {"Vzz_1e21_V_per_m2": -0.141, "asymmetry": 0.0, "isotope": "49Ti", "quadrupole_coupling_size_MHz": 0.84, "highest_NQR_line_MHz": 0.18}, "Ti2": {"Vzz_1e21_V_per_m2": -8.09, "asymmetry": 0.0, "isotope": "49Ti", "quadrupole_coupling_size_MHz": 48.3, "highest_NQR_line_MHz": 10.4}, "Ti3": {"Vzz_1e21_V_per_m2": 0.29, "asymmetry": 0.0, "isotope": "49Ti", "quadrupole_coupling_size_MHz": 1.76, "highest_NQR_line_MHz": 0.377}, "P1": {"Vzz_1e21_V_per_m2": -2.14, "asymmetry": 0.62}, "P2": {"Vzz_1e21_V_per_m2": -2.01, "asymmetry": 0.61}, "O1": {"Vzz_1e21_V_per_m2": 9.71, "asymmetry": 0.06, "isotope": "17O", "quadrupole_coupling_size_MHz": 6.01, "highest_NQR_line_MHz": 1.8}, "O2": {"Vzz_1e21_V_per_m2": 10.7, "asymmetry": 0.19, "isotope": "17O", "quadrupole_coupling_size_MHz": 6.62, "highest_NQR_line_MHz": 1.97}, "O3": {"Vzz_1e21_V_per_m2": 9.47, "asymmetry": 0.59, "isotope": "17O", "quadrupole_coupling_size_MHz": 5.86, "highest_NQR_line_MHz": 1.66}, "O4": {"Vzz_1e21_V_per_m2": 9.54, "asymmetry": 0.45, "isotope": "17O", "quadrupole_coupling_size_MHz": 5.91, "highest_NQR_line_MHz": 1.71}, "O5": {"Vzz_1e21_V_per_m2": 9.31, "asymmetry": 0.05, "isotope": "17O", "quadrupole_coupling_size_MHz": 5.77, "highest_NQR_line_MHz": 1.73}, "O6": {"Vzz_1e21_V_per_m2": 9.53, "asymmetry": 0.05, "isotope": "17O", "quadrupole_coupling_size_MHz": 5.9, "highest_NQR_line_MHz": 1.77}, "O7": {"Vzz_1e21_V_per_m2": 9.39, "asymmetry": 0.64, "isotope": "17O", "quadrupole_coupling_size_MHz": 5.81, "highest_NQR_line_MHz": 1.63}, "O8": {"Vzz_1e21_V_per_m2": 9.58, "asymmetry": 0.72, "isotope": "17O", "quadrupole_coupling_size_MHz": 5.93, "highest_NQR_line_MHz": 1.64}}}, "ground_state": {"method": "r²SCAN+U", "program": "dft", "energy_above_hull_meV_per_atom": 0, "magnetic_order": "ferrimagnetic", "kind_of_order_is_decided_in_this_method": false}, "notes_on_the_results": {"notes": ["By Löwdin's projections, Mn1's d orbitals hold 5.16 electrons, and dxy + dx²−y² − (dxz + dyz)/2 − dz² is −0.02, with z along the axis of Vzz; Mn2's d orbitals hold 5.18 electrons, and dxy + dx²−y² − (dxz + dyz)/2 − dz² is −0.02, with z along the axis of Vzz. These counts move charge from anions to cations, so they compare only between sites with like neighbours, and to about 0.03 electron. A positive imbalance makes Vzz more positive, but uneven p orbitals, which aren't counted, often outweigh it.", "The remaining notes are on the crystal's structure and ground state.", "The magnetic order is undecided, since the lowest states are too close to rank with confidence.", "The electrons with a U may settle in several states, and this is the lowest that a search found in this cell."]}, "run_times": {"this_property": ["r²SCAN+U single point with electric field gradients (36 atoms, 98 k-points, spin-polarised): 69 s on 16 vCPUs (AMD EPYC).", "r²SCAN+U single point (36 atoms, 98 k-points, spin-polarised): 2.1 min on 16 vCPUs (AMD EPYC).", "Together these used 53 vCPU-minutes."]}}